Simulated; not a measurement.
{"subject": "Diffusion of one Au adatom at a B step (with a triangular microfacet) of Co(0001)", "series": ["Adatoms at a B step (with a triangular microfacet) of Co(0001), in which the adatom changes", "Au adatoms at a B step (with a triangular microfacet) of metals' close-packed faces, in which the substrate's metal changes"], "substrate": "The cell has Co₁₀₈ and one adatom, in 7.55 × 17.90 Å at 90°, and is 24.6 Å high. It was cut from the hcp crystal (a = 2.516 Å in RPBE, and r²SCAN+rVV10's c/a of 1.626), with close-packed rows along x, and its lowest 54 atoms are held. The slab is the vicinal (1 0 -1 8) face, whose straight steps have no kinks and lie only four or five rows apart. In RPBE the slab's moments of over 0.3 μB are all parallel. The clean slab was relaxed in each semilocal method, also from one random shake, which found nothing lower by over 0.02 eV. No other reconstruction was tried, whatever the real face does.", "method": {"RPBE": "Plane-wave PAW in the DFT code, with a cutoff of 420 eV (the middle of a smooth one), 4 × 2 k-points shifted off Γ, Gaussian smearing of 0.15 eV extrapolated to zero, and a dipole correction. Spin is collinear, with a free moment. Each site and saddle is converged to 0.03 eV/Å on DFT's own forces, and each saddle's DFT curvature along its path is negative or nearly zero, unless a doubt says otherwise. Forces had an SCF tolerance of 1e-6 eV an atom, which is looser than the default. Each energy had the default, and the program's search for lower electronic states. In a magnetic slab that search keeps the order of the slab's moments.", "r²SCAN+rVV10": "Converged in the same way at its own lattice constant (-2.1%), with a cutoff of 510 eV. RPBE's points didn't give its barriers, so it had a search of its own, from those paths.", "search": "The learned potential PET-OMat-S v1.0.0, corrected to this case's 33 RPBE points, proposed the structures. From 16 unlike places it found 7 sites and traced 4 paths between sites, and 3 exchanges with one surface atom, of which DFT followed the lowest if it came within about 0.6 eV of the hops. Every energy here is DFT's, but which sites a saddle joins, and the stability of each point in other directions, rest on that corrected potential.", "left_out": "The energies have no zero-point or thermal part, and no spin–orbit coupling. The cell is neutral, and the surface has no defects but those named."}, "known_errors": ["Against 5 measured barriers along steps, r²SCAN+rVV10's median error is 35% (0.27 eV), and against 10 measured Ehrlich–Schwoebel barriers it is 0.15 eV (120% of their mean size), with 0.68 eV the worst. PBEsol's are 39% and 136%, and RPBE's 30% and 98%. Always guessing the median measured value would err by 18% and 0.05 eV (44%), so both miss our marks. It was noticed afterwards that one measured descent probably counts from a trap at the step's brink. Counted so, r²SCAN+rVV10's median error falls to 0.10 eV (85%), which still misses. Real steps have kinks, at which descent can be easier. On flat faces, mostly of metals, r²SCAN+rVV10's barriers have a median error of 26% against 87 measurements, which misses our mark of 20%.", "Against 26 measured adsorption energies of metal atoms, nearly all on metals, r²SCAN+rVV10's median error is 26% (0.53 eV; always guessing the measured median gives 15%), and it binds too strongly in 21. That misses our mark of 10%.", "A harder search from other starts, begun on another potential, was made for 7 random cases of this sort (1 slower one had not ended, and may do worse). It changed none of 27 barriers by over 0.03 eV, and 1 more had a value in only one of the searches. Rearranged structures are only met by chance, and it met one over 0.1 eV below the usual search's lowest in none of those cases.", "In 4 random cases at steps, one more layer with a finer k-mesh and more vacuum changed barriers by a mean of 0.02 eV (4% of their mean size) and at most 0.05 eV, and adsorption energies by a mean of 0.01 eV (1% or less of their mean size) and at most 0.01 eV. It changed one case's Ehrlich–Schwoebel barriers by more, from +0.09 to -0.06 eV by a hop, and from -0.07 to -0.16 by exchange. Wider terraces weren't tried. "], "meanings": "An adsorption energy is from the clean slab and the free atom, and is negative where the atom binds. The terrace's hop runs along the step, between the first and second rows behind the edge's own. A barrier for descending counts from the lowest site at the brink, or from the terrace's if the brink has none. An Ehrlich–Schwoebel barrier is the descent's saddle less that of the terrace's hop. In an exchange the adatom takes the place of an atom of the edge, and pushes it out to the step's foot. Exchange on the terrace and along the foot isn't covered, though on some (100) faces it is the terrace's easier move.", "doubts": ["Some of these results are doubtful; see the notes after them."], "energies_eV": {"barrier for hopping on the terrace": {"RPBE": 0.06, "r²SCAN+rVV10": 0.069}, "barrier for hopping along the step's foot": {"RPBE": 0.352, "r²SCAN+rVV10": 0.34}, "barrier for descending by a hop": {"RPBE": 0.28, "r²SCAN+rVV10": 0.274}, "Ehrlich–Schwoebel barrier, by a hop": {"RPBE": 0.135, "r²SCAN+rVV10": 0.188}, "barrier for descending by exchange": {"RPBE": 0.49, "r²SCAN+rVV10": 0.045}, "Ehrlich–Schwoebel barrier, by exchange": {"RPBE": 0.345, "r²SCAN+rVV10": -0.042}, "energy at the step's foot, from the terrace": {"RPBE": -0.347, "r²SCAN+rVV10": -0.534}, "adsorption energy at the step's foot": {"RPBE": -2.951, "r²SCAN+rVV10": -4.146}}, "rates_per_second": {"about": "At 25, 100, 250 and 400 °C, for crossing one copy of that saddle from the site that its barrier counts from, by transition-state theory with no tunnelling or recrossing. Every method takes RPBE's prefactors, which treat the adatom alone, on a held slab, as a quantum harmonic oscillator. The prefactors haven't been checked against measurements, and an error of 0.1 eV in a barrier changes a rate 49-fold at 25 °C and 5.6-fold at 400 °C.", "hopping on the terrace": {"prefactor": "9.3e11, 9.3e11, 9.3e11, 9.3e11 (from vibrations of 1.2, 1.2 and 3.2 THz at the site, and 1.6 and 3.2 THz across the saddle)", "RPBE": "9.0e10, 1.4e11, 2.5e11, 3.3e11", "r²SCAN+rVV10": "6.3e10, 1.1e11, 2.0e11, 2.8e11"}, "hopping along the step's foot": {"prefactor": "1.1e12, 1.1e12, 1.1e12, 1.1e12 (from vibrations of 1.4, 2.1 and 2.8 THz at the site, and 2.6 and 2.8 THz across the saddle)", "RPBE": "1.2e6, 1.9e7, 4.5e8, 2.5e9", "r²SCAN+rVV10": "2.0e6, 2.8e7, 5.8e8, 3.1e9"}, "descending by a hop": {"prefactor": "8.6e11, 8.6e11, 8.6e11, 8.6e11 (from vibrations of 1.2, 1.2 and 3.2 THz at the site, and 1.7 and 3.1 THz across the saddle)", "RPBE": "1.6e7, 1.4e8, 1.7e9, 6.9e9", "r²SCAN+rVV10": "2.0e7, 1.7e8, 2.0e9, 7.6e9"}, "descending by exchange": {"prefactor": "9.3e11, 9.3e11, 9.3e11, 9.3e11 (assumed to be that for hopping on the terrace, so these rates may be tenfold off or more)", "note": "The barrier is under 3 kT from 25 °C in r²SCAN+rVV10. The motion is then no longer by separate hops, and the rate is only a scale.", "RPBE": "4.8e3, 2.2e5, 1.8e7, 2.0e8", "r²SCAN+rVV10": "1.6e11, 2.3e11, 3.4e11, 4.3e11"}}, "sites_and_saddles_in_RPBE": {"terrace site": {"nearest_neighbours_A": "1 Co at 2.59, 2 Co at 2.60", "distance_beyond_the_edge's_row_A": -3.56, "height_over_the_edge's_row_A": 2.23, "most_displaced_atom_of_the_slab": "Co, by 0.04 Å", "adatom's_Bader_charge_e": -0.35, "adatom's_Hirshfeld_moment_muB_along_the_top_layer's": 0.12, "change_in_the_work_function_eV": -0.07, "atoms_around_the_adatom_A": "Au 0.00 0.00 0.00; Co 0.00 1.90 -1.76; Co 1.28 -0.24 -2.25; Co -1.28 -0.24 -2.25; Co 2.52 1.88 -1.78; Co -2.52 1.88 -1.78; Co 0.00 -2.35 -2.75; Co 0.00 0.93 -4.02"}, "saddle on the terrace": {"energy_over_the_terrace_site_eV": 0.06, "nearest_neighbours_A": "2 Co at 2.54, 1 Co at 2.99, 1 Co at 3.03", "distance_beyond_the_edge's_row_A": -3.19, "height_over_the_edge's_row_A": 2.24, "most_displaced_atom_of_the_slab": "Co, by 0.07 Å", "adatom's_Bader_charge_e": -0.34, "adatom's_Hirshfeld_moment_muB_along_the_top_layer's": 0.1, "change_in_the_work_function_eV": -0.06, "adatom's_rough_share_of_the_motion_along_the_path": 0.97, "atoms_around_the_adatom_A": "Au 0.00 0.00 0.00; Co 0.67 1.56 -1.88; Co -0.64 -0.61 -2.38; Co -1.84 1.50 -1.82; Co 1.87 -0.59 -2.31; Co -0.62 3.64 -1.45; Co -3.15 -0.59 -2.36; Co 0.64 -2.72 -2.85; Co 3.18 1.53 -1.88"}, "site at the brink": {"energy_over_the_terrace_site_eV": -0.084, "nearest_neighbours_A": "2 Co at 2.60, 1 Co at 2.61", "distance_beyond_the_edge's_row_A": -0.59, "height_over_the_edge's_row_A": 2.2, "most_displaced_atom_of_the_slab": "Co, by 0.04 Å", "adatom's_Bader_charge_e": -0.38, "adatom's_Hirshfeld_moment_muB_along_the_top_layer's": 0.11, "change_in_the_work_function_eV": 0.0, "atoms_around_the_adatom_A": "Au 0.00 0.00 0.00; Co -1.28 1.10 -1.98; Co 1.28 1.10 -1.98; Co 0.00 -1.02 -2.41; Co -2.52 -1.01 -2.43; Co 2.52 -1.01 -2.43"}, "saddle of the descent by a hop": {"energy_over_the_terrace_site_eV": 0.196, "nearest_neighbours_A": "2 Co at 2.51", "distance_beyond_the_edge's_row_A": 1.54, "height_over_the_edge's_row_A": 1.58, "most_displaced_atom_of_the_slab": "Co, by 0.08 Å", "adatom's_Bader_charge_e": -0.38, "adatom's_Hirshfeld_moment_muB_along_the_top_layer's": 0.15, "change_in_the_work_function_eV": 0.1, "adatom's_rough_share_of_the_motion_along_the_path": 0.99, "atoms_around_the_adatom_A": "Au 0.00 0.00 0.00; Co -1.31 -1.12 -1.83; Co 1.31 -1.12 -1.83; Co 0.00 0.11 -3.54; Co 0.00 -3.22 -2.32; Co -1.26 2.21 -3.11; Co 1.26 2.21 -3.11"}, "saddle of the descent by exchange": {"energy_over_the_terrace_site_eV": 0.406, "nearest_neighbours_A": "1 Co at 2.55, 1 Co at 2.61, 1 Co at 2.63, 1 Co at 2.76, 1 Co at 2.87", "distance_beyond_the_edge's_row_A": -0.23, "height_over_the_edge's_row_A": 1.33, "most_displaced_atom_of_the_slab": "Co, by 1.84 Å, with its neighbours 1 Co at 2.25, 1 Co at 2.30, 1 Au at 2.55, 1 Co at 2.58, 1 Co at 2.60 Å", "adatom's_Bader_charge_e": -0.51, "adatom's_Hirshfeld_moment_muB_along_the_top_layer's": 0.11, "change_in_the_work_function_eV": 0.03, "adatom's_rough_share_of_the_motion_along_the_path": 0.29, "atoms_around_the_adatom_A": "Au 0.00 0.00 0.00; Co 0.59 2.28 -0.99; Co -1.21 -1.60 -1.66; Co 1.33 -1.57 -1.65; Co -2.45 0.49 -1.18; Co 2.53 0.59 -1.22; Co 0.06 -0.37 -3.40; Co -1.16 1.78 -2.84; Co 1.34 1.74 -3.04"}, "site at the step's foot": {"energy_over_the_terrace_site_eV": -0.347, "nearest_neighbours_A": "2 Co at 2.67, 3 Co at 2.68", "distance_beyond_the_edge's_row_A": 2.34, "height_over_the_edge's_row_A": 0.3, "most_displaced_atom_of_the_slab": "Co, by 0.04 Å", "adatom's_Bader_charge_e": -0.42, "adatom's_Hirshfeld_moment_muB_along_the_top_layer's": 0.1, "change_in_the_work_function_eV": 0.02, "atoms_around_the_adatom_A": "Au 0.00 0.00 0.00; Co -1.26 1.15 -2.05; Co -1.26 -2.22 -0.79; Co 0.01 -0.98 -2.49; Co 1.29 1.15 -2.05; Co 1.29 -2.21 -0.79; Co 0.01 3.25 -1.57; Co -2.51 -0.98 -2.49; Co 2.54 -0.98 -2.49"}, "saddle along the step's foot": {"energy_over_the_terrace_site_eV": 0.004, "nearest_neighbours_A": "1 Co at 2.50, 1 Co at 2.51, 2 Co at 2.93", "distance_beyond_the_edge's_row_A": 2.34, "height_over_the_edge's_row_A": 0.34, "most_displaced_atom_of_the_slab": "Co, by 0.16 Å", "adatom's_Bader_charge_e": -0.36, "adatom's_Hirshfeld_moment_muB_along_the_top_layer's": 0.09, "change_in_the_work_function_eV": 0.02, "adatom's_rough_share_of_the_motion_along_the_path": 0.96, "atoms_around_the_adatom_A": "Au 0.00 0.00 0.00; Co 0.00 1.23 -2.18; Co 0.00 -2.36 -0.86; Co -1.25 -0.95 -2.48; Co 1.25 -0.95 -2.48; Co -2.51 -2.20 -0.83; Co 2.51 -2.20 -0.83; Co -2.51 1.16 -2.08; Co 2.51 1.16 -2.08; Co -1.26 3.29 -1.63; Co 1.26 3.29 -1.63"}}, "clean_surface": {"work_function_eV": {"RPBE": 4.44, "r²SCAN+rVV10": 4.71}, "largest_Hirshfeld_moment_of_an_atom_muB": {"RPBE": 1.9, "r²SCAN+rVV10": 2.01}}, "free_atom": {"moment_muB": {"RPBE": 1.0, "r²SCAN+rVV10": 1.0}}, "notes_on_the_results": {"doubts": ["The separate search in r²SCAN+rVV10 gave a lower barrier for descending by exchange. Its saddle isn't quite RPBE's, so the difference may be a missed path's, and not the functional's."]}, "run_times": ["r²SCAN+rVV10 relaxation of a bulk metal in the DFT code (2 atoms): 14 s on 8 vCPUs (AMD EPYC).", "r²SCAN+rVV10 relaxation of a clean slab (108 atoms): 947 s on 16 vCPUs (AMD EPYC).", "RPBE relaxation of a bulk metal in the DFT code (2 atoms): 13 s on 8 vCPUs (AMD EPYC).", "RPBE relaxation of a clean slab, 2 runs (108 atoms): 73 to 461 s each on 16 vCPUs (AMD EPYC).", "search for sites and paths on the learned potential PET-OMat-S v1.0.0 (109 atoms): 332 s on 8 vCPUs (AMD EPYC).", "RPBE single points that steer the search in the DFT code, 9 runs (109 atoms): 233 to 608 s each on 16 vCPUs (AMD EPYC, Intel Xeon).", "search for sites and paths on the learned potential PET-OMat-S v1.0.0, corrected to the DFT points so far, 9 runs (109 atoms): 167 to 554 s each on 8 vCPUs (AMD EPYC, Intel Xeon).", "RPBE points that settle a minimum, and its search for lower states, in the DFT code, 5 runs (109 atoms): 465 to 1,497 s each on 16 vCPUs (AMD EPYC, Intel Xeon).", "RPBE points that settle a saddle, and its search for lower states, in the DFT code, 4 runs (109 atoms): 571 to 1,961 s each on 16 vCPUs (AMD EPYC, Intel Xeon).", "RPBE single point of a clean slab, with the search for lower states, in the DFT code (108 atoms): 435 s on 16 vCPUs (AMD EPYC).", "RPBE states of a free atom in the DFT code (1 atoms): 9 s on 8 vCPUs (AMD EPYC).", "RPBE single points for the adatom's vibrations in the DFT code, 6 runs (109 atoms): 655 to 1,360 s each on 16 vCPUs (AMD EPYC, AMD EPYC 9755, Intel Xeon).", "r²SCAN+rVV10 single point of a clean slab, with the search for lower states, in the DFT code (108 atoms): 1,013 s on 16 vCPUs (AMD EPYC).", "r²SCAN+rVV10 states of a free atom in the DFT code (1 atoms): 33 s on 8 vCPUs (AMD EPYC).", "r²SCAN+rVV10 points that settle a minimum, and its search for lower states, in the DFT code, 3 runs (109 atoms): 585 to 803 s each on 32 vCPUs (AMD EPYC).", "r²SCAN+rVV10 points that settle a saddle, and its search for lower states, in the DFT code, 5 runs (109 atoms): 1,163 to 1,831 s each on 32 vCPUs (AMD EPYC, Intel Xeon).", "r²SCAN+rVV10 single points that steer the search in the DFT code, 4 runs (109 atoms): 307 to 875 s each on 16 vCPUs (AMD EPYC).", "convergence of a site or saddle in the DFT code, with no result as it ran out of memory: 2,383 s on 16 vCPUs (Intel Xeon).", "r²SCAN+rVV10 points that settle a minimum, and its search for lower states, in the DFT code (109 atoms): 1,612 s on 16 vCPUs (AMD EPYC).", "r²SCAN+rVV10 points that settle a saddle, and its search for lower states, in the DFT code (109 atoms): 5,752 s on 16 vCPUs (Intel Xeon)."]}